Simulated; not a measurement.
{"formula": "Na2BeGeTe4", "space_group": "I-4", "property": "band gap", "method": {"name": "HSE06, without phonons or spin–orbit coupling, but for the values that name the coupling", "program": "dft", "known_error": "In our tests on 150 semiconductors to which it gave 1 to 4 eV, HSE06 missed the measured gap by 0.3 eV on average, and was up to about 1 eV too narrow in ionic ones."}, "notes": ["The change that spin–orbit coupling makes to the gap is from HSE06 made self-consistent with it.", "In our tests on 16 gaps under 4 eV, HSE06 with the coupling was 0.2 eV narrower than measured on average, and it can be 1 eV narrower in an ionic crystal.", "Coordinates of k are in the reciprocal axes of the conventional cell."], "structure": {"cell": {"a": 7.127, "c": 9.572}, "sites": [["Na", "2a", 0, 0, 0], ["Na", "2c", 0, 0.5, 0.25], ["Be", "2b", 0, 0, 0.5], ["Ge", "2d", 0, 0.5, 0.75], ["Te", "8g", 0.1827, 0.2466, 0.6106]], "relaxed_in": "r²SCAN+rVV10", "starting_structure": "a calculated one from the Alexandria database"}, "values": {"band_gap_eV": 1.53, "gap_type": "indirect", "valence_top_at": "Γ", "conduction_bottom_at": "zone-boundary point k = (0, 0, 1)", "least_direct_gap_eV": 2.1, "least_direct_gap_at": "zone-boundary point k = (0, 0, 1)", "band_gap_with_spin_orbit_eV": 1.41, "least_direct_gap_with_spin_orbit_eV": 2.05}, "ground_state": {"method": "r²SCAN+rVV10", "program": "dft", "energy_above_hull_meV_per_atom": 45, "band_gap_eV": 1.12, "band_gap_with_spin_orbit_eV": 1.02, "magnetic_order": "none"}, "run_times": {"this_property": ["HSE06 single point with band energies (8 atoms, 4×4×4 k-mesh, bands at 1 k-point): 18 s on 16 vCPUs (Intel Xeon).", "HSE06 single point (8 atoms, 16 k-points): 6 s on 16 vCPUs (Intel Xeon).", "HSE06+SOC single point (8 atoms, 16 k-points): 46 s on 16 vCPUs (Intel Xeon).", "Together these used 19 vCPU-minutes."]}}